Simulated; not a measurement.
{"formula": "ScOF", "space_group": "P2_1/c", "property": "infrared spectrum", "method": {"name": "r²SCAN, from the harmonic vibrations at Γ and the Born charges", "program": "dft", "known_error": "In our tests of r²SCAN on 200 measured infrared and Raman lines of 41 crystals, half of the frequencies were within 1.6% and nine in ten within 7%, soft ones worst, but no intensity was compared with a measurement."}, "notes": ["By symmetry, the optical modes are 9Ag + 9Bg, seen in Raman spectra alone; and 8Au + 7Bu, seen in infrared spectra alone.", "Only a few kinds of bond are examined in naming a mode's motion, so it may also stretch others.", "The lines are at their harmonic, transverse frequencies. Stability away from Γ wasn't calculated. Intensities are areas, averaged over directions and for a mole of the formula as it's written. A relative one has the largest as 100, and is null where symmetry forbids the line. Brackets give the direction of the field that is absorbed. Only the main shares of the kinetic energy are given.", "The remaining notes are on the crystal's structure and ground state.", "The gap in r²SCAN is typically 20 to 30% too narrow, by our tests."], "values": {"infrared_active_lines": 15, "strongest_line_cm-1": 485, "its_intensity_km_per_mol": 577, "total_intensity_km_per_mol": 2391, "highest_polar_longitudinal_frequency_cm-1": 794, "lines": [{"frequency_cm-1": 116, "symmetry": "Ag", "relative_intensity": null, "raman_active": true, "kinetic_energy": "O 35%, F 33%, Sc 31%"}, {"frequency_cm-1": 138, "symmetry": "Bu (⊥ b)", "relative_intensity": 3, "raman_active": false, "kinetic_energy": "F 54%, O 36%"}, {"frequency_cm-1": 156, "symmetry": "Ag", "relative_intensity": null, "raman_active": true, "kinetic_energy": "F 65%, Sc 27%"}, {"frequency_cm-1": 177, "symmetry": "Au (∥ b)", "relative_intensity": 12, "raman_active": false, "kinetic_energy": "F 60%, Sc 23%, O 17%"}, {"frequency_cm-1": 203, "symmetry": "Ag", "relative_intensity": null, "raman_active": true, "kinetic_energy": "Sc 74%, O 18%"}, {"frequency_cm-1": 208, "symmetry": "Bg", "relative_intensity": null, "raman_active": true, "kinetic_energy": "Sc 69%, O 21%"}, {"frequency_cm-1": 215, "symmetry": "Bu (⊥ b)", "relative_intensity": 45, "raman_active": false, "kinetic_energy": "F 43%, Sc 33%, O 25%"}, {"frequency_cm-1": 231, "symmetry": "Bg", "relative_intensity": null, "raman_active": true, "kinetic_energy": "F 89%"}, {"frequency_cm-1": 235, "symmetry": "Au (∥ b)", "relative_intensity": 0, "raman_active": false, "kinetic_energy": "F 37%, Sc 36%, O 27%"}, {"frequency_cm-1": 242, "symmetry": "Bg", "relative_intensity": null, "raman_active": true, "kinetic_energy": "Sc 83%"}, {"frequency_cm-1": 257, "symmetry": "Ag", "relative_intensity": null, "raman_active": true, "kinetic_energy": "Sc 51%, O 41%"}, {"frequency_cm-1": 265, "symmetry": "Au (∥ b)", "relative_intensity": 4, "raman_active": false, "kinetic_energy": "Sc 75%, O 18%"}, {"frequency_cm-1": 268, "symmetry": "Bu (⊥ b)", "relative_intensity": 1, "raman_active": false, "kinetic_energy": "F 74%, O 22%"}, {"frequency_cm-1": 280, "symmetry": "Ag", "relative_intensity": null, "raman_active": true, "kinetic_energy": "F 91%"}, {"frequency_cm-1": 300, "symmetry": "Au (∥ b)", "relative_intensity": 2, "raman_active": false, "kinetic_energy": "F 51%, O 28%, Sc 20%"}, {"frequency_cm-1": 303, "symmetry": "Bg", "relative_intensity": null, "raman_active": true, "kinetic_energy": "F 85%"}, {"frequency_cm-1": 320, "symmetry": "Bg", "relative_intensity": null, "raman_active": true, "kinetic_energy": "O 46%, Sc 35%, F 19%"}, {"frequency_cm-1": 323, "symmetry": "Au (∥ b)", "relative_intensity": 20, "raman_active": false, "kinetic_energy": "F 48%, Sc 37%"}, {"frequency_cm-1": 340, "symmetry": "Bu (⊥ b)", "relative_intensity": 77, "raman_active": false, "kinetic_energy": "F 68%, Sc 29%"}, {"frequency_cm-1": 347, "symmetry": "Au (∥ b)", "relative_intensity": 13, "raman_active": false, "kinetic_energy": "F 68%, Sc 26%"}, {"frequency_cm-1": 359, "symmetry": "Ag", "relative_intensity": null, "raman_active": true, "kinetic_energy": "F 85%"}, {"frequency_cm-1": 401, "symmetry": "Bg", "relative_intensity": null, "raman_active": true, "kinetic_energy": "F 79%"}, {"frequency_cm-1": 410, "symmetry": "Bg", "relative_intensity": null, "raman_active": true, "kinetic_energy": "Sc 60%, O 37%", "motion": "stretches Sc–O"}, {"frequency_cm-1": 421, "symmetry": "Ag", "relative_intensity": null, "raman_active": true, "kinetic_energy": "O 85%", "motion": "stretches Sc–O"}, {"frequency_cm-1": 433, "symmetry": "Bu (⊥ b)", "relative_intensity": 2, "raman_active": false, "kinetic_energy": "Sc 82%, O 15%"}, {"frequency_cm-1": 449, "symmetry": "Ag", "relative_intensity": null, "raman_active": true, "kinetic_energy": "Sc 83%"}, {"frequency_cm-1": 485, "symmetry": "Bu (⊥ b)", "relative_intensity": 100, "raman_active": false, "kinetic_energy": "O 74%, Sc 20%", "motion": "stretches Sc–O"}, {"frequency_cm-1": 485, "symmetry": "Au (∥ b)", "relative_intensity": 64, "raman_active": false, "kinetic_energy": "O 79%, Sc 19%", "motion": "stretches Sc–O"}, {"frequency_cm-1": 497, "symmetry": "Bg", "relative_intensity": null, "raman_active": true, "kinetic_energy": "O 71%, Sc 27%", "motion": "stretches Sc–O"}, {"frequency_cm-1": 608, "symmetry": "Ag", "relative_intensity": null, "raman_active": true, "kinetic_energy": "O 92%", "motion": "stretches Sc–O"}, {"frequency_cm-1": 611, "symmetry": "Bu (⊥ b)", "relative_intensity": 36, "raman_active": false, "kinetic_energy": "O 85%", "motion": "stretches Sc–O"}, {"frequency_cm-1": 662, "symmetry": "Au (∥ b)", "relative_intensity": 33, "raman_active": false, "kinetic_energy": "O 91%", "motion": "stretches Sc–O"}, {"frequency_cm-1": 759, "symmetry": "Bg", "relative_intensity": null, "raman_active": true, "kinetic_energy": "O 93%", "motion": "stretches Sc–O"}]}, "structure": {"cell": {"a": 5.267, "b": 4.924, "c": 5.694, "beta": 91.53}, "sites": [["Sc", "4e", 0.2168, 0.0095, 0.3249], ["O", "4e", 0.0784, 0.2278, 0.5948], ["F", "4e", 0.4266, 0.7225, 0.1176]], "relaxed_in": "r²SCAN", "starting_structure": "a calculated one from the Materials Project"}, "ground_state": {"method": "r²SCAN", "program": "dft", "energy_above_hull_meV_per_atom": 70, "magnetic_order": "none"}, "notes_on_the_results": {"notes": ["The Born charges, as means over directions and each element's atoms, are 3.71 for Sc, −2.31 for O and −1.40 for F. A line's dipole needn't follow from the mean Born charges, since their principal values run from −3.53 to −1.16 for O and from −1.96 to −0.77 for F.", "The remaining notes are on the crystal's structure and ground state.", "The crystal lies 70 meV per atom above another structure of this formula, one from the Materials Project in space group P2_1/c too but with its atoms arranged differently."]}, "run_times": {"this_property": ["r²SCAN DFPT Γ-point phonons, permittivity and Born charges with their ground state (12 atoms, 72 k-points, further k-points of its own for the field's response): 17 s on 16 vCPUs (AMD EPYC)."]}}